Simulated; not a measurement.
{"formula": "Ba3ZnNb2O9", "space_group": "P-3m1", "property": "point defect", "of": {"defect": "N on O's site", "site": ["O", "6i", 0.1722, 0.8278, 0.6757]}, "method": {"name": "HSE06 supercell at one k-point, with the atoms held where r²SCAN left them after a search in PBEsol, and corrected for its size", "program": "VASP 6.6.1, with our DFT code for the band gap and the permittivities, and pydefect 0.10.1 for the correction"}, "notes": ["In such a compound of Nb, HSE06's gap may be too wide as well as too narrow, and the levels' depths err with it.", "The remaining notes are on the crystal's structure and ground state.", "In a wide-gap oxide of Ti, V, Nb, Ta, Mo or W, the gap in r²SCAN is typically 0 to 15% below the measured edge of absorption, by our tests."], "caution": "Some of these results are doubtful; see the notes after them.", "structure": {"cell": {"a": 5.789, "c": 7.11}, "sites": [["Ba", "1a", 0, 0, 0], ["Ba", "2d", "1/3", "2/3", 0.3352], ["Zn", "1b", 0, 0, 0.5], ["Nb", "2d", "1/3", "2/3", 0.8227], ["O", "3e", 0.5, 0, 0], ["O", "6i", 0.1722, 0.8278, 0.6757]], "relaxed_in": "r²SCAN", "starting_structure": "a calculated one from the Materials Project"}, "values": {"host_band_gap_eV": 4.35, "stable_charges": [3, 2, -1], "further_charges_may_be_stable": true, "transition_levels": [{"charges": "+3/+2", "above_valence_band_eV": 1.39, "below_conduction_band_eV": 2.96}, {"charges": "+2/-1", "above_valence_band_eV": 1.79, "below_conduction_band_eV": 2.56}]}, "ground_state": {"method": "r²SCAN", "program": "our DFT code", "energy_above_hull_meV_per_atom": 0, "magnetic_order": "none"}, "notes_on_the_results": {"notes": ["Charges from +3 to −1 were calculated, in a supercell of 90 atoms whose images lie 10.0 Å apart. There, at one mean-value k-point, away from Γ, VASP relaxed 21 defect structures with PBEsol, and then, with r²SCAN, the best at each charge that the defect held. A relaxation stops, often at its first step in the second functional, once it is predicted to gain under 4 meV more in the first or 8 meV in the second, and that gain is counted. One that runs out of steps may have up to 50 meV left. The size correction (after Kumagai and Oba) uses a static permittivity of 36 to 60 by axis. Of two sites it is on the one that is lowest at a charge of −1, by 0.09 eV in PBEsol. Its other charges were started only there, and on another site its levels may differ.", "VASP then ran HSE06 on five of the defect's structures and on the perfect cell, with the atoms held. Those are the states that were stable in r²SCAN or might become so, and the hybrid hasn't tested any other charge. The valence-band top is the perfect cell's highest level, moved by r²SCAN's step from its k-point to the true top, and the gap of 4.4 eV is HSE06's by our DFT code.", "As the Fermi level rises through the gap, the defect's charge goes from +3 to +2, then −1. (+3/+2) lies 1.39 eV above the valence-band top and 2.96 eV below the conduction-band bottom. (+2/−1) lies 1.79 eV above the valence-band top and 2.56 eV below the conduction-band bottom. It takes more than one electron at once (negative U), and there the charge +1 lies 0.36 eV higher and 0 lies 0.20 eV higher.", "Counting from the valence-band top, the study from r²SCAN's energies, in the same gap, has (+3/+2) at 1.21 eV; (+2/−1) at 1.70 eV.", "At a charge of −1, it has 1 Nb at 1.85 Å and 1 Zn at 2.00 Å, where O had 1 Nb at 1.92 Å and 1 Zn at 2.13 Å. At a charge of +2, with one unpaired electron and 62% of the atoms' spin on one N, it has 1 O at 1.36 Å and 1 Zn at 2.08 Å, where O had 1 Nb at 1.92 Å and 1 Zn at 2.13 Å (of which 1 Nb is now 2.21 Å away), and one O atom has moved 1.7 Å towards the defect's site. At a charge of +3, it has 2 O at 1.43 to 1.50 Å and 1 Nb at 2.02 Å, where O had 1 Nb at 1.92 Å and 1 Zn at 2.13 Å (of which 1 Zn is now 3.43 Å away), and lies 1.5 Å off the site, and one O atom has moved 0.8 Å towards the defect's site.", "At a charge of −1, HSE06 leaves a force of 1.0 eV/Å, net of any in the perfect cell, on an atom, so that state might gain up to some tenths of an eV by relaxing.", "No charge more positive than +3 was calculated, though it may reach one, so a level may be missing. Only the nearest neighbours are listed, so longer bonds may be left out."], "on_the_method": {"known_error": "Only two deep acceptors' levels were checked, which were 0.06 and 0.13 eV deeper than measured."}}, "run_times": {"this_property": ["Our DFT code, r²SCAN single point (15 atoms, 4×4×4 k-mesh): 7 s on 4 vCPUs (AMD EPYC).", "Our DFT code, HSE06 single point with band energies (15 atoms, 36 k-points, bands at 2 k-points): 39 s on 16 vCPUs (AMD EPYC).", "Our DFT code, r²SCAN single point with band energies (15 atoms, 100 k-points, bands at 4 k-points): 12 s on 4 vCPUs (AMD EPYC).", "Our DFT code, r²SCAN DFPT Γ-point phonons, permittivity and Born charges with their ground state (15 atoms, 4×4×4 k-mesh, further k-points of its own for the field's response): 24 s on 16 vCPUs (AMD EPYC).", "pydefect, finite-size charge corrections, 27 runs: 2 to 4 s each on 4 vCPUs, summing to 71 s.", "Its runs, timed or not, include those on the perfect crystal, and the semilocal search for the defect's structures."]}}